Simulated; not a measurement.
{"formula": "Pt12In3Sb", "space_group": "P4/mmm", "property": "band gap", "method": {"name": "HSE06, without phonons or spin–orbit coupling", "program": "dft", "known_error": "In our tests HSE06 closed several narrow gaps, of up to 0.3 eV, and an optical one of 0.75 eV. A zero can also be false where the real crystal has a lower symmetry."}, "values": {"band_gap_eV": 0.0, "band_gap_with_spin_orbit_eV": null}, "structure": {"cell": {"a": 4.018, "c": 16.108}, "sites": [["Pt", "1a", 0, 0, 0], ["Pt", "1b", 0, 0, 0.5], ["Pt", "2g", 0, 0, 0.2499], ["Pt", "4i", 0, 0.5, 0.1241], ["Pt", "4i", 0, 0.5, 0.3741], ["In", "1c", 0.5, 0.5, 0], ["In", "2h", 0.5, 0.5, 0.2464], ["Sb", "1d", 0.5, 0.5, 0.5]], "relaxed_in": "r²SCAN", "starting_structure": "a calculated one from the Alexandria database"}, "ground_state": {"method": "r²SCAN", "program": "dft", "energy_above_hull_meV_per_atom": 12, "band_gap_eV": 0.0, "band_gap_with_spin_orbit_eV": 0.0, "magnetic_order": "none"}, "notes_on_the_results": {"notes": ["HSE06 with spin–orbit coupling wasn't run, since so plain a metal would have no gap with it either."]}, "run_times": {"this_property": ["HSE06 single point with band energies (16 atoms, 98 k-points, bands at 8 k-points): 57 s on 16 vCPUs (AMD EPYC)."]}}